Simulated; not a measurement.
{"formula": "V7Co", "space_group": "I4/mmm", "property": "magnetic ordering temperature, exchange couplings and magnons", "method": {"name": "r²SCAN linear response, with a classical Monte Carlo", "program": "The DFT code and UppASD 6.0.2"}, "notes": ["The spins are turned slightly, with all the electrons free to relax, and the energy is mapped on E = −Σ J e·e over pairs of unit vectors, so a positive J favours parallel spins.", "The response is on a k-mesh of 864 points, with 92 empty bands and a smearing of 0.1 eV.", "The Curie–Weiss temperature is much rougher than an ordering temperature, and can have the wrong sign where couplings compete.", "A coupling's neighbours are the number of such pairs that an atom of its first site has, on average.", "An element's sites are numbered as they come in the structure.", "The remaining notes are on the crystal's structure and ground state.", "r²SCAN puts the magnetic metals Cr, Fe and Co too low in energy beside many of their compounds, so one that has been made can seem unstable, most of all where that element is among its competing phases.", "r²SCAN can give a metal moments that are too large, or that the real one lacks, and can choose the wrong order."], "caution": "Some of these results are doubtful; see the notes after them.", "values": {"curie_temperature_K": 117, "mean_field_temperature_K": 152, "curie_weiss_temperature_K": 148, "model_keeps_the_order": true, "magnon_bandwidth_meV": 138, "mean_spins_within_spheres_μB": {"V1": 0.27, "Co": 1.03}, "chief_couplings": [{"pair": "V1–Co", "distance_Å": 2.94, "neighbours": 4, "J_meV": 1.32}, {"pair": "V1–Co", "distance_Å": 5.9, "neighbours": 2, "J_meV": 0.5}, {"pair": "V1–Co", "distance_Å": 6.58, "neighbours": 8, "J_meV": -0.2}, {"pair": "V1–V1", "distance_Å": 4.16, "neighbours": 4, "J_meV": -0.03}, {"pair": "Co–Co", "distance_Å": 4.16, "neighbours": 4, "J_meV": 1.58}, {"pair": "Co–Co", "distance_Å": 5.88, "neighbours": 4, "J_meV": 6.81}, {"pair": "Co–Co", "distance_Å": 6.6, "neighbours": 8, "J_meV": 0.82}]}, "structure": {"cell": {"a": 4.159, "c": 11.807}, "sites": [["V", "2a", 0, 0, 0], ["V", "4e", 0, 0, 0.2459], ["V", "8g", 0, 0.5, 0.1237], ["Co", "2b", 0, 0, 0.5]], "relaxed_in": "r²SCAN", "starting_structure": "a calculated one from the Alexandria database"}, "ground_state": {"method": "r²SCAN", "program": "dft", "energy_above_hull_meV_per_atom": 12, "magnetic_order": "ferrimagnetic"}, "notes_on_the_results": {"notes": ["In this calculation it is a metal. The moment on V3 (0.17 μB) counts as induced, and not as a spin.", "All of one atom's couplings add up to: V1 +3.84, Co +42.5 meV. The model fades them out between 7 and 14 Å, and each sum is of the faded ones, though the chief couplings are given whole.", "In the model this order is stable against every small turn, so no spiral, canting or other order lies lower.", "Moments this small change their size as they turn, which the model leaves out, so the temperatures may be wrong by a factor of two or more.", "The magnons are from linear spin-wave theory without anisotropy, and the stiffness D of ħω = Dq² is 3330 meV Å², the geometric mean of three principal values that run from 2100 to 4200. That is an exchange stiffness A of 1.4 pJ/m. The stiffness is for the crystal's own net moment, which is 0.08 times the sum of the model's spins. With the two so far apart, neither stiffness is given as a value. The higher magnons would be broadened by the electrons' spin flips. The model holds these small moments at a fixed size, so its magnons may be far off."]}, "run_times": {"this_property": ["r²SCAN single point (8 atoms, 147 k-points, spin-polarised, light settings): 8 s on 4 vCPUs (Intel Xeon).", "r²SCAN single point with exchange couplings (8 atoms, 864 k-points, spin-polarised): 13 min on 16 vCPUs (AMD EPYC).", "UppASD, classical Heisenberg Monte Carlo temperature scan with the model's ground state and spin waves (2 spins and 232 couplings per cell, supercells of some thousands of spins): 29 s on 16 vCPUs (AMD EPYC).", "Together these used 3.6 vCPU-hours."]}}